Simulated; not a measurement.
{"material": "HfO2 with Ce on 12.5% of the cation sites, with the dopants in quasi-random arrangement 3, stress-free", "series": ["HfO2 with 4 Ce on cation sites, in a cell of 32 formula units, stress-free: the dopants' arrangement changes", "HfO2 with 4 X on cation sites, in a cell of 32 formula units, with the dopants in quasi-random arrangement 3, stress-free: the element X changes", "HfO2 with n Ce on cation sites, in a cell of 32 formula units, with the dopants in quasi-random arrangement 3, stress-free: the number n changes"], "method": "Plane-wave PAW DFT in our DFT code, with static nuclei, in a neutral periodic cell of 32 formula units, Hf28Ce4O64. Structures were searched with the learned potential PET-MAD, which also proposed the steps, and relaxed on r²SCAN+rVV10's forces at the k-point (¼, ¼, ¼). Values in r²SCAN, PBEsol and LDA are each relaxed again in that functional, on its own lattice, and HSE06's are single points on the r²SCAN+rVV10 structures. Energies, gaps and charges are taken on four k-points that include Γ, after a search for lower electronic states, which also tries spin in the main method, and in the others if the gap is narrow. A gap is between the last filled and the first empty level there, a defect's included. The smooth cutoff is centred at 570 eV, or 510 eV in HSE06. The cell's edges are free and its angles held. The polar phase's long axis is a, its polar and spacer layers alternate along b, and its polar axis is c. Space groups are those of the pure oxides. The starting state was tested for a plateau by relaxing its atoms further, towards 0.001 eV/Å, and then its cell if they moved, and any fall of over 0.5 meV per formula unit was kept. The reversed states and any minimum on a route weren't tested so. The cations are in one fixed quasi-random arrangement. Coordinations are Hoppe's effective ones, with their weighted bond lengths. The dopants' and vacancies' sites aren't searched again in the reversed state, so it can differ in energy. Uniform reversal is a climbing elastic band on which the rows of anions along c are held in step, as is the ions' net shift along a and b. The atoms are otherwise free. A barrier is its top over the starting state. That top wasn't tested for a second unstable direction, so a lower way may lie beside it. The polarisation is half the charge that a reversal moves along c, by Berry phases. Those phases, and the images' and the reversed state's energies, are at (¼, ¼, ¼). The steepest slope is the field along c at which the band's own path would run downhill throughout. Nothing is relaxed in a field, so it only estimates the intrinsic coercive field. Real films switch by nuclei and moving walls, at lower fields. The free path holds no atoms, and its barrier depends on the cell's size. It was searched with PET-MAD, on which its way between the saddles rests. The other methods have only the saddle that is highest in the main one.", "known_errors": ["The checks against measurements give mean differences, for r²SCAN+rVV10 unless another method is named. Our marks were set beforehand. A value's is in brackets, and changes between compositions or stresses have to be within 50% of their size, with 80% going the right way.", "The polarisation by the tetragonal route, against spontaneous ones inferred from Y-doped HfO2 films: 12% off on 3 values (mark 20%). This met our marks.", "That polarisation, against √3 times the remanent one of (111) HfO2 films with Ce, Y or Zr: 2.1 times as large on 5 values (mark 20%); the changes are 46% off; 2 of 2 go the right way. This missed our marks. A remanent value counts only the part of a film that is polar and switches.", "The steepest slope of a uniform reversal's energy against its polarisation, on the route where it's least, against the coercive fields along c of (111) HfO2 films with Ce, Y or Zr: 7.7 times as large on 5 values (mark 50%). This missed our marks. Films switch by nuclei and moving walls.", "Barriers have no measured values. Other dopants weren't checked, nor the effects of vacancies or strain.", "VASP's r²SCAN+rVV10 differs by 4% on 22 barriers (of 74 meV per formula unit on average).", "In undoped crystals, on 24 barriers (of 106 meV per formula unit on average), the differences from the RPA are 5% for r²SCAN+rVV10, 7% for r²SCAN, 5% for PBEsol, 9% for LDA and 12% for HSE06.", "The free path is searched twice, the second time harder, and the lower sound one is kept. ", "Our DFT code warns that the Berry phases' mesh is coarse, but 2×2×4 k-points changed 15 polarisations by 0.3% at most.", "Another quasi-random arrangement of the dopants changed 48 uniform barriers by 11% on average, and 37 meV per formula unit at most."], "starting_state": {"r²SCAN+rVV10": {"a_b_c_A": [5.272, 5.075, 5.103], "volume_per_cation_site_A3": 34.13, "by_element": {"Ce": {"coordination": 6.7, "bond_A": 2.263, "bader_charge_e": 2.41}, "Hf": {"coordination": 6.8, "bond_A": 2.136, "bader_charge_e": 2.73}, "O": {"coordination": 3.4, "bond_A": 2.146, "bader_charge_e": -1.34}}, "mean_anion_shifts_from_fluorite_A": {"tetragonal_along_a": 0.344, "polar_along_c": 0.27, "antipolar_along_c": 0.274}}, "gap_eV": {"r²SCAN+rVV10": 2.32, "HSE06": 3.93}}, "uniform_reversal": {"by the tetragonal structure": {"motion": "The threefold oxygens go back through their fluorite sites, and the same layers end polar.", "barrier_meV_per_formula_unit": {"r²SCAN+rVV10": 57.3, "r²SCAN": 58.0, "PBEsol": 50.5, "LDA": 46.1, "HSE06": 53.7}, "polarisation_uC_per_cm2": {"r²SCAN+rVV10": 49.2, "r²SCAN": 47.2, "PBEsol": 49.0, "LDA": 51.0}, "steepest_slope_as_a_field_there_and_back_MV_per_cm": {"r²SCAN+rVV10": [13.5, 13.5], "r²SCAN": [13.2, 13.4], "PBEsol": [12.5, 12.5], "LDA": [11.6, 11.7]}, "reversed_state's_energy_meV_per_formula_unit": {"r²SCAN+rVV10": 3.2, "r²SCAN": 3.3, "PBEsol": 3.0, "LDA": 3.4}, "r²SCAN+rVV10": {"band": "It began as a straight one by the undistorted tetragonal structure, since a band by way of the relaxed tetragonal minimum was higher.", "anions'_mean_travel_against_the_cations_A": 0.544, "effective_charge_of_an_anion_over_that_travel_e": -1.93, "images": {"charge_switched_uC_per_cm2": [0.0, 6.5, 12.8, 19.5, 26.7, 33.1, 50.9, 67.1, 72.7, 79.2, 85.8, 92.0, 98.4], "energy_meV_per_formula_unit": [0.0, 6.6, 22.6, 40.9, 52.5, 55.1, 52.4, 57.2, 54.6, 43.6, 25.7, 9.8, 3.2], "largest_force_left_eV_per_A": 0.04}}, "top": {"r²SCAN+rVV10": {"a_b_c_A": [5.234, 5.1, 5.103], "volume_per_cation_site_A3": 34.06, "by_element": {"Ce": {"coordination": 7.2, "bond_A": 2.283, "bader_charge_e": 2.41}, "Hf": {"coordination": 6.4, "bond_A": 2.134, "bader_charge_e": 2.74}, "O": {"coordination": 3.2, "bond_A": 2.148, "bader_charge_e": -1.35}}, "mean_anion_shifts_from_fluorite_A": {"tetragonal_along_a": 0.276, "polar_along_c": -0.092, "antipolar_along_c": -0.061}}, "gap_eV": {"r²SCAN+rVV10": 2.52, "HSE06": 4.03}}}, "with the layers changing roles": {"motion": "The spacer layers turn polar as the polar ones turn into spacers. Halfway is the Pbcn structure, or the tetragonal one where the antipolar shift vanishes.", "barrier_meV_per_formula_unit": {"r²SCAN+rVV10": 75.9, "r²SCAN": 50.5, "PBEsol": 74.4, "HSE06": 38.1}, "HSE06_along_the_band": {"about": "The r²SCAN+rVV10 top is image 4, where the start is 0. HSE06 was run on each inner image whose r²SCAN+rVV10 energy over the start is positive and exceeds 80% of HSE06's at that top, and its highest counts as its top. Its own path wasn't relaxed.", "energy_by_image_meV_per_formula_unit": {"2": 25.9, "3": 38.1, "4": 34.1, "5": 14.8, "6": 0.5, "7": 11.9, "8": 28.8, "9": 34.2, "10": 23.3}}, "another_way": "In r²SCAN+rVV10 this band keeps an antipolar shift halfway, as the Pbcn structure does. A second band to the same state, begun by the tetragonal structure, has a barrier of 55.1 meV per formula unit. So this route's other values aren't for the lowest way to that state. It's also under the other routes' barriers to reversal.", "polarisation_uC_per_cm2": {"r²SCAN+rVV10": 48.7, "r²SCAN": 46.7, "PBEsol": 48.6, "LDA": 50.5}, "steepest_slope_as_a_field_there_and_back_MV_per_cm": {"r²SCAN+rVV10": [14.4, 15.0], "r²SCAN": [11.3, 13.9], "PBEsol": [14.0, 14.5]}, "reversed_state's_energy_meV_per_formula_unit": {"r²SCAN+rVV10": -3.5, "r²SCAN": -3.6, "PBEsol": -3.2, "LDA": -3.3}, "no_field": "In LDA the band takes another way, or is too irregular for one.", "antipolar_shift_near_halfway_A": {"r²SCAN+rVV10": 0.38, "r²SCAN": 0.39, "PBEsol": 0.37, "LDA": 0.01}, "r²SCAN+rVV10": {"anions'_mean_travel_against_the_cations_A": 0.538, "effective_charge_of_an_anion_over_that_travel_e": -1.93, "images": {"charge_switched_uC_per_cm2": [0.0, 9.9, 20.6, 30.1, 38.4, 45.3, 49.2, 53.2, 59.9, 67.6, 77.1, 87.6, 97.4], "energy_meV_per_formula_unit": [0.0, 13.3, 44.7, 68.5, 76.0, 70.1, 65.3, 68.2, 72.5, 66.4, 43.1, 10.4, -3.5], "largest_force_left_eV_per_A": 0.05}}, "top": {"r²SCAN+rVV10": {"a_b_c_A": [5.533, 5.051, 5.168], "volume_per_cation_site_A3": 36.11, "by_element": {"Ce": {"coordination": 6.1, "bond_A": 2.249, "bader_charge_e": 2.43}, "Hf": {"coordination": 5.8, "bond_A": 2.088, "bader_charge_e": 2.73}, "O": {"coordination": 2.9, "bond_A": 2.102, "bader_charge_e": -1.35}}, "mean_anion_shifts_from_fluorite_A": {"tetragonal_along_a": 0.463, "polar_along_c": 0.066, "antipolar_along_c": 0.298}}, "gap_eV": {"r²SCAN+rVV10": 2.44, "HSE06": 4.07}}}, "across the cation planes": {"motion": "The threefold oxygens go on through a plane of cations, by the Pbcm structure. That moves charge the opposite way to the other two routes.", "barrier_meV_per_formula_unit": {"r²SCAN+rVV10": 157.2, "r²SCAN": 169.8, "PBEsol": 159.3, "LDA": 156.8, "HSE06": 187.7}, "polarisation_uC_per_cm2": {"r²SCAN+rVV10": 70.9, "r²SCAN": 72.3, "PBEsol": 71.3, "LDA": 71.3}, "steepest_slope_as_a_field_there_and_back_MV_per_cm": {"r²SCAN+rVV10": [16.0, 16.0], "r²SCAN": [16.9, 16.8], "PBEsol": [16.7, 16.5], "LDA": [17.1, 17.0]}, "reversed_state's_energy_meV_per_formula_unit": {"r²SCAN+rVV10": -0.2, "r²SCAN": -0.2, "PBEsol": -0.2, "LDA": -0.3}, "r²SCAN+rVV10": {"anions'_mean_travel_against_the_cations_A": 0.736, "effective_charge_of_an_anion_over_that_travel_e": -2.05, "images": {"charge_switched_uC_per_cm2": [0.0, 7.6, 18.0, 32.4, 50.5, 71.2, 91.6, 109.8, 124.1, 134.1, 141.9], "energy_meV_per_formula_unit": [0.0, 8.5, 37.1, 86.3, 135.6, 157.2, 135.6, 84.8, 36.4, 8.6, -0.2], "largest_force_left_eV_per_A": 0.06}}, "top": {"r²SCAN+rVV10": {"a_b_c_A": [5.292, 5.029, 5.015], "volume_per_cation_site_A3": 33.37, "by_element": {"Ce": {"coordination": 6.6, "bond_A": 2.274, "bader_charge_e": 2.4}, "Hf": {"coordination": 6.2, "bond_A": 2.117, "bader_charge_e": 2.72}, "O": {"coordination": 3.0, "bond_A": 2.119, "bader_charge_e": -1.34}}, "mean_anion_shifts_from_fluorite_A": {"tetragonal_along_a": 0.37, "polar_along_c": 0.628, "antipolar_along_c": 0.629}}, "gap_eV": {"r²SCAN+rVV10": 2.24, "HSE06": 3.8}}}}, "easiest_uniform_route": {"r²SCAN+rVV10": "with the layers changing roles", "r²SCAN": "with the layers changing roles", "note": "r²SCAN+rVV10 counts the second band with the layers changing roles. The other methods have only the first bands."}, "lowest_free_path_found": {"search": "PET-MAD relaxed 14 paths, towards 3 reversed states. The one that was kept, by its r²SCAN+rVV10 top, began as the route across the cation planes, taken by single rows of oxygen. It has 7 high summits in PET-MAD, of which r²SCAN+rVV10 refined 1. No path began from the second, lower band with the layers changing roles, which might have led to a lower one.", "barrier_meV_per_formula_unit": {"r²SCAN+rVV10": 52.2, "PBEsol": 53.0}, "PET-MAD": {"deepest_well_on_the_way_under_both_polar_states_meV_per_formula_unit": 4}, "r²SCAN+rVV10": {"barrier_eV_per_cell": 1.67, "barrier_over_the_lowest_uniform_one": 0.95, "rows_of_oxygen_at_the_top": {"under a fifth of the way": 4, "on their way": 4, "over four fifths of the way": 0}}, "top": {"r²SCAN+rVV10": {"a_b_c_A": [5.263, 5.047, 5.098], "volume_per_cation_site_A3": 33.85, "by_element": {"Ce": {"coordination": 6.7, "bond_A": 2.264, "bader_charge_e": 2.41}, "Hf": {"coordination": 6.7, "bond_A": 2.134, "bader_charge_e": 2.73}, "O": {"coordination": 3.3, "bond_A": 2.141, "bader_charge_e": -1.34}}, "mean_anion_shifts_from_fluorite_A": {"tetragonal_along_a": 0.353, "polar_along_c": 0.48, "antipolar_along_c": 0.483}}, "gap_eV": {"r²SCAN+rVV10": 2.31, "HSE06": 3.89}}}, "changes": {"from": "HfO2 with Ce on 12.5% of the cation sites, stress-free", "the barrier to uniform reversal by the tetragonal structure, in meV per formula unit": {"r²SCAN+rVV10": -3.2, "r²SCAN": -3.3, "PBEsol": -2.9, "LDA": -2.9, "HSE06": -2.8, "methods_agree_on_the_sign": "yes"}, "the barrier to uniform reversal with the layers changing roles, in meV per formula unit": {"r²SCAN+rVV10": -5.3, "r²SCAN": -4.8, "PBEsol": -4.4, "HSE06": -3.9, "methods_agree_on_the_sign": "yes among these, but there is no value in LDA", "note": "The other case's record lists a doubt on this."}, "the barrier to uniform reversal across the cation planes, in meV per formula unit": {"r²SCAN+rVV10": -4.6, "r²SCAN": -4.6, "PBEsol": -4.5, "LDA": -4.9, "HSE06": -3.6, "methods_agree_on_the_sign": "yes"}, "the barrier on the lowest free path found, in meV per formula unit": {"r²SCAN+rVV10": -5.6, "HSE06": 9.0, "methods_agree_on_the_sign": "no among these, but there is no value in r²SCAN", "note": "The other case's record lists a doubt on this. The two paths lead to different reversed states, by different routes, which the methods can rank differently. The two paths differ in kind, as only one has its rows in step at its top."}, "the polarisation that reverses by the tetragonal structure, in μC/cm²": {"r²SCAN+rVV10": 0.3, "r²SCAN": 0.3, "PBEsol": 0.2, "LDA": 0.3, "methods_agree_on_the_sign": "too close to tell"}, "the polarisation that reverses across the cation planes, in μC/cm²": {"r²SCAN+rVV10": -0.3, "r²SCAN": -0.2, "PBEsol": -0.1, "LDA": -0.3, "methods_agree_on_the_sign": "too close to tell"}}, "r²SCAN+rVV10_structure_at_the_top_by_the_tetragonal_structure": {"cell_A": [[10.469, 0.0, 0.0], [0.0, 10.2, 0.0], [0.0, 0.0, 10.207]], "fractional_positions": {"Ce": "0.9974 0.0006 0.0202; 0.2455 0.2489 0.5223; 0.2524 0.5045 0.2680; 0.7490 0.9999 0.7655", "Hf": "0.9977 0.9996 0.5211; 0.0000 0.2508 0.2726; 0.0041 0.2502 0.7739; 0.9926 0.5052 0.0218; 0.9943 0.5002 0.5212; 0.0022 0.7494 0.2723; 0.0065 0.7407 0.7695; 0.2537 0.9985 0.2707; 0.2594 0.0073 0.7772; 0.2472 0.2486 0.0214; 0.2568 0.5061 0.7781; 0.2481 0.7549 0.0214; 0.2436 0.7507 0.5275; 0.4983 0.0003 0.0266; 0.4921 0.0023 0.5242; 0.5078 0.2418 0.2745; 0.5070 0.2542 0.7749; 0.4994 0.5012 0.0263; 0.4925 0.5053 0.5289; 0.5081 0.7474 0.2787; 0.5025 0.7487 0.7788; 0.7540 0.9994 0.2764; 0.7443 0.2468 0.0282; 0.7488 0.2524 0.5202; 0.7526 0.4990 0.2739; 0.7531 0.4995 0.7729; 0.7435 0.7444 0.0238; 0.7441 0.7405 0.5226", "O": "0.1518 0.1279 0.1506; 0.0979 0.1203 0.3910; 0.1407 0.1061 0.6487; 0.1132 0.1284 0.8927; 0.0920 0.3679 0.1295; 0.1348 0.3734 0.3854; 0.0887 0.3685 0.6364; 0.1632 0.3669 0.8809; 0.1409 0.6295 0.1377; 0.0972 0.6302 0.4021; 0.1500 0.6164 0.6475; 0.1020 0.6189 0.8945; 0.1053 0.8691 0.1469; 0.1608 0.8727 0.3914; 0.0873 0.8558 0.6298; 0.1542 0.8689 0.8838; 0.4005 0.1314 0.1435; 0.3587 0.1223 0.3908; 0.3986 0.1283 0.6523; 0.3562 0.1368 0.8955; 0.3515 0.3821 0.1252; 0.4075 0.3771 0.3901; 0.3497 0.3923 0.6414; 0.4138 0.3929 0.8816; 0.4012 0.6367 0.1417; 0.3582 0.6362 0.4021; 0.3985 0.6367 0.6474; 0.3514 0.6379 0.8948; 0.3453 0.8879 0.1318; 0.4109 0.8828 0.3842; 0.3391 0.8883 0.6346; 0.4027 0.8876 0.8857; 0.6476 0.1173 0.1472; 0.6026 0.1094 0.3927; 0.6392 0.1317 0.6386; 0.6007 0.1250 0.9010; 0.5952 0.3638 0.1346; 0.6557 0.3584 0.3792; 0.5959 0.3745 0.6371; 0.6618 0.3642 0.8848; 0.6483 0.6166 0.1456; 0.6034 0.6116 0.3958; 0.6464 0.6225 0.6483; 0.6003 0.6166 0.8948; 0.5927 0.8664 0.1408; 0.6614 0.8569 0.3838; 0.5909 0.8689 0.6378; 0.6438 0.8623 0.8959; 0.8895 0.1360 0.1506; 0.8495 0.1316 0.3954; 0.8993 0.1357 0.6399; 0.8591 0.1416 0.8957; 0.8434 0.3861 0.1335; 0.8978 0.3833 0.3868; 0.8423 0.3862 0.6333; 0.9123 0.3901 0.8796; 0.8970 0.6309 0.1460; 0.8506 0.6312 0.3929; 0.8970 0.6297 0.6440; 0.8485 0.6264 0.8973; 0.8400 0.8788 0.1339; 0.9134 0.8932 0.3704; 0.8446 0.8841 0.6123; 0.8983 0.8703 0.8758"}}, "notes_on_the_results": {"doubts": ["In LDA the band with the layers changing roles settled on another way than in r²SCAN+rVV10, so its top (43.9 meV per formula unit) isn't counted as this route's barrier."]}, "run_times": ["tighter r²SCAN+rVV10 relaxations of the phases in our DFT code, 5 runs (96 atoms): 62 to 198 s each on 8 vCPUs (AMD EPYC, Intel Xeon).", "one route's r²SCAN+rVV10 relaxations and elastic bands in our DFT code, with starts and steps from PET-MAD, 4 runs (96 atoms): 337 to 825 s each on 16 vCPUs (AMD EPYC).", "a search for paths with PET-MAD, and its r²SCAN+rVV10 saddles in our DFT code, 2 runs (96 atoms): 854 to 2,883 s each on 16 vCPUs (Intel Xeon).", "r²SCAN+rVV10 single points in our DFT code, with a search for lower electronic states and Bader charges (96 atoms): 4,503 s on 8 vCPUs (Intel Xeon).", "the phases, bands and saddle relaxed again in r²SCAN, in our DFT code, with steps from PET-MAD (96 atoms): 3,844 s on 8 vCPUs (Intel Xeon).", "tighter r²SCAN relaxations of the phases in our DFT code (96 atoms): 718 s on 8 vCPUs (Intel Xeon).", "r²SCAN single points in our DFT code, with a search for lower electronic states (96 atoms): 1,012 s on 8 vCPUs (AMD EPYC).", "the phases, bands and saddle relaxed again in PBEsol, in our DFT code, with steps from PET-MAD (96 atoms): 2,945 s on 8 vCPUs (Intel Xeon).", "tighter PBEsol relaxations of the phases in our DFT code (96 atoms): 205 s on 8 vCPUs (AMD EPYC).", "PBEsol single points in our DFT code, with a search for lower electronic states (96 atoms): 773 s on 8 vCPUs (Intel Xeon).", "the phases, bands and saddle relaxed again in LDA, in our DFT code, with steps from PET-MAD (96 atoms): 2,743 s on 8 vCPUs (Intel Xeon).", "tighter LDA relaxations of the phases in our DFT code (96 atoms): 221 s on 8 vCPUs (AMD EPYC).", "LDA single points in our DFT code, with a search for lower electronic states (96 atoms): 638 s on 8 vCPUs (Intel Xeon).", "HSE06 single points in our DFT code, with a search for lower electronic states (96 atoms): 8,781 s on 16 vCPUs (Intel Xeon).", "r²SCAN+rVV10 single points in our DFT code, with a search for lower electronic states and Berry phases (96 atoms): 1,214 s on 16 vCPUs (AMD EPYC).", "r²SCAN single points in our DFT code, with a search for lower electronic states and Berry phases (96 atoms): 5,160 s on 8 vCPUs (Intel Xeon).", "PBEsol single points in our DFT code, with a search for lower electronic states and Berry phases (96 atoms): 3,072 s on 8 vCPUs (Intel Xeon).", "LDA single points in our DFT code, with a search for lower electronic states and Berry phases (96 atoms): 1,471 s on 8 vCPUs (AMD EPYC).", "one route's r²SCAN+rVV10 relaxations and elastic bands in our DFT code, with starts and steps from PET-MAD (96 atoms): 1,831 s on 8 vCPUs (Intel Xeon).", "r²SCAN+rVV10 single points in our DFT code, with a search for lower electronic states (96 atoms): 252 s on 8 vCPUs (Intel Xeon).", "HSE06 single points in our DFT code, with a search for lower electronic states (96 atoms): 119 s on one H100."]}